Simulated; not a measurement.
{"formula": "CoCO3", "space_group": "Pnma", "property": "electric field gradients and quadrupole couplings", "method": {"name": "r²SCAN+U (U = 2.3 eV on Co)", "program": "dft", "known_error": "In our tests on 74 crystals, none a known magnet or with a U, 83 quadrupole couplings lay typically 10% from the measured ones, but small ones can be far off, and in four salts with nearly degenerate d orbitals Fe's Mössbauer splittings were mostly 1.6 to 3 times too large."}, "notes": ["The gradients are for atoms at rest. Vzz is the tensor's principal value of largest size. A coupling is the size of eQVzz/h, for the isotope's tabulated quadrupole moment Q (Stone, IAEA, INDC(NDS)-0833, 2021). A site's number counts its element's sites in the structure's order.", "The gradients are those of the magnetic state, whose order, uneven filling of the orbitals or slight distortion can give a site a gradient or an asymmetry that the structure's symmetry forbids. Where it makes a site's atoms differ, the largest is given. An NQR line leaves out the hyperfine field of that order, which would split it.", "The remaining notes are on the crystal's structure and ground state.", "In our tests on oxides, the gap in r²SCAN with a U missed measured ones by 0.5 eV on average, and was about as often too wide as too narrow.", "r²SCAN+U can choose the wrong magnetic order, or give one to a crystal that really has none."], "caution": "The crystal's structure or ground state is in some doubt; see the notes after the results.", "values": {"sites": {"Co": {"Vzz_1e21_V_per_m2": -9.61, "asymmetry": 0.17, "Vzz_axis": "at 86° to its shortest bond (to O)", "isotope": "59Co", "quadrupole_coupling_size_MHz": 97.6, "highest_NQR_line_MHz": 20.8}, "C": {"Vzz_1e21_V_per_m2": 3.21, "asymmetry": 0.05}, "O1": {"Vzz_1e21_V_per_m2": 10.9, "asymmetry": 0.51, "isotope": "17O", "quadrupole_coupling_size_MHz": 6.78, "highest_NQR_line_MHz": 1.94}, "O2": {"Vzz_1e21_V_per_m2": -15.0, "asymmetry": 0.68, "isotope": "17O", "quadrupole_coupling_size_MHz": 9.29, "highest_NQR_line_MHz": 2.59}}}, "structure": {"cell": {"a": 5.885, "b": 7.594, "c": 4.33}, "sites": [["Co", "4a", 0, 0, 0], ["C", "4c", 0.1312, 0.25, 0.4991], ["O", "4c", 0.0426, 0.25, 0.2304], ["O", "8d", 0.1806, 0.1033, 0.6333]], "relaxed_in": "r²SCAN+U (U = 2.3 eV on Co)", "starting_structure": "a calculated one from the Open Quantum Materials Database"}, "ground_state": {"method": "r²SCAN+U", "program": "dft", "energy_above_hull_meV_per_atom": 34, "magnetic_order": "antiferromagnetic"}, "notes_on_the_results": {"notes": ["By Löwdin's projections, Co's d orbitals hold 7.21 electrons, and dxy + dx²−y² − (dxz + dyz)/2 − dz² is −0.38, with z along the axis of Vzz. These counts move charge from anions to cations, so they compare only between sites with like neighbours, and to about 0.03 electron. A positive imbalance makes Vzz more positive, but uneven p orbitals, which aren't counted, often outweigh it.", "The remaining notes are on the crystal's structure and ground state.", "The crystal lies 34 meV per atom above another structure of this formula, a measured one (COD 9007713) in space group R-3c.", "The electrons with a U may settle in several states, and this is the lowest that a search found in this cell."]}, "run_times": {"this_property": ["r²SCAN+U single point with electric field gradients (20 atoms, 200 k-points, spin-polarised): 28 s on 16 vCPUs (AMD EPYC).", "r²SCAN+U single point (20 atoms, 200 k-points, spin-polarised): 42 s on 16 vCPUs (AMD EPYC).", "Together these used 19 vCPU-minutes."]}}